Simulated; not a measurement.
{"series": "Zn on Li's site in different crystals", "what_changes": "the host, in order of its band gap", "about": "These values are gathered from the members' own records, and the series may have further members that aren't given here. A pair of members is compared in the methods that have both. The methods disagree on it if two put it in opposite orders, each by more than any stated margin, and it's otherwise too close to tell if one is within that margin. Signs are counted likewise. A percentage is null where the mean size is within the margin. Agreement between methods doesn't show that they're right.", "quantities": [{"quantity": "the donor level, at which it stops being positive, in eV below the conduction-band bottom", "methods_and_checks": ["Each member is one guest atom in a supercell at one k-point, corrected for the cell's size, and usually by a larger cell in r²SCAN, which in narrow gaps has four. With VASP its structures were searched for in PBEsol and relaxed in r²SCAN, with rVV10 where that is named. The hybrids HSE06 and DD-RSH-CAM, in our DFT code, start mainly from those and from each other's, and r²SCAN's levels are set against HSE06's band edges, so the three aren't independent. Spin–orbit coupling is left out. Where an element has several sites, members may be on different ones. A value that isn't settled is left out, and the members' own records have further doubts. On 104 measured levels r²SCAN was 14% of the gap off on average, which passed our mark. It missed on 3d metals on a site and in Ge. On 105 measured levels HSE06 was 13% of the gap off on average, which passed our mark. It missed on 3d metals on a site, on interstitials and in Ge. On 98 measured levels DD-RSH-CAM was 16% of the gap off on average, which passed our mark. It missed on 3d metals on a site, on interstitials, in Ge, on single acceptors, on interstitial hydrogen and on 3d metals. The tests of the method as it's run here weren't blind: the calculation, and our rules for which values count, were refined after results on those cases had been seen, though nothing was fitted to them. In earlier blind tests against measurement, all three passed our mark on hydrogen and missed it on single donors, and r²SCAN passed it on 3d metals and missed it on single acceptors. A level in the gap is never negative, so the tally of signs says nothing here."], "members": [{"member": "LiNbO3 (R3c)", "note": "It isn't settled in r²SCAN.", "HSE06": 0.42, "DD-RSH-CAM": 0.92}, {"member": "LiTaO3 (R3c)", "note": "A spread carrier makes it less sure in HSE06. It isn't settled in r²SCAN.", "HSE06": 0.18, "DD-RSH-CAM": 0.37}], "agreement": {"margin": 0.05, "DD-RSH-CAM against HSE06": {"on_each_member's_sign": {"agree": 2, "disagree": 0}, "on_each_pair's_order": {"agree": 1, "disagree": 0}, "mean_difference": 0.345, "mean_absolute_difference_as_percent_of_the_mean_size": 115.0, "mean_absolute_difference_in_changes_between_members_as_percent_of_their_mean_size": 129.2}}}, {"quantity": "formation energy from the elements at 0 K, with the Fermi level in mid-gap, in eV", "methods_and_checks": ["The guest comes from its element at 0 K, and any atom that it replaces returns to its own, so no compound limits their chemical potentials. The Fermi level is in the middle of HSE06's gap, and each method has its own lowest charge there. The elements have r²SCAN's structures and magnetic orders in each method, but for weak moments and moves worth under 0.05 eV, and any change that r²SCAN found in a larger supercell is added in each. Unless it's noted otherwise, the r²SCAN and rev-vdW-DF2 values are VASP's, shifted by our DFT code's difference from it on single points in r²SCAN. The HSE06 value comes from the same code and supercells as its levels, with no dispersion forces. The rev-vdW-DF2 value comes from single points in VASP on r²SCAN's structures and spins, at each charge within 0.5 eV of the lowest in r²SCAN. HSE06's and rev-vdW-DF2's formation energies haven't been checked against measurements."], "members": [{"member": "LiNbO3 (R3c)", "r²SCAN": 0.86, "HSE06": 0.82, "rev-vdW-DF2": 1.12}, {"member": "LiTaO3 (R3c)", "r²SCAN": 1.15, "HSE06": 1.05, "rev-vdW-DF2": 1.36}], "agreement": {"margin": 0.1, "all methods": {"on_each_member's_sign": {"agree": 2, "disagree": 0}, "on_each_pair's_order": {"agree": 1, "disagree": 0}}, "HSE06 against r²SCAN": {"on_each_member's_sign": {"agree": 2, "disagree": 0}, "on_each_pair's_order": {"agree": 1, "disagree": 0}, "mean_difference": -0.07, "mean_absolute_difference_as_percent_of_the_mean_size": 7.0, "mean_absolute_difference_in_changes_between_members_as_percent_of_their_mean_size": 20.7}, "rev-vdW-DF2 against r²SCAN": {"on_each_member's_sign": {"agree": 2, "disagree": 0}, "on_each_pair's_order": {"agree": 1, "disagree": 0}, "mean_difference": 0.235, "mean_absolute_difference_as_percent_of_the_mean_size": 23.4, "mean_absolute_difference_in_changes_between_members_as_percent_of_their_mean_size": 17.2}}}]}